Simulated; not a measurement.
{"formula": "Hg2AuInS4", "space_group": "I-42m", "property": "Mössbauer parameters", "of": {"nucleus": "197Au"}, "method": {"name": "r²SCAN+rVV10", "program": "dft", "known_error": "Those of linear gold(I) were 11 to 38% too small, and those of square-planar gold(III) up to 1.9 mm/s off, most of all where the measured one is near zero."}, "notes": ["Spin–orbit coupling is left out, which can move the gradients at and beside Hg, Au and In. In our tests it moved some heavy elements' by next to nothing, and Bi's in Bi₂Se₃ by over half.", "The line was fitted to shifts from −1.47 to +2.45 mm/s, so one outside that range may be further off.", "The remaining notes are on the crystal's structure and ground state.", "The ground state's two gaps alone don't show whether spin–orbit coupling has inverted the bands."], "caution": "The crystal's structure or ground state is in some doubt; see the notes after the results.", "values": {"sites": {"Au": {"isomer_shift_mm_per_s": null, "quadrupole_splitting_mm_per_s": 0.46, "Vzz_1e21_V_per_m2": 4.32, "asymmetry": 0, "Vzz_axis": "along c"}}}, "structure": {"cell": {"a": 5.829, "c": 11.639}, "sites": [["Hg", "4d", 0, 0.5, 0.25], ["Au", "2a", 0, 0, 0], ["In", "2b", 0, 0, 0.5], ["S", "8i", 0.2491, 0.2491, 0.3803]], "relaxed_in": "r²SCAN+rVV10", "starting_structure": "a calculated one from the Alexandria database"}, "ground_state": {"method": "r²SCAN+rVV10", "program": "dft", "energy_above_hull_meV_per_atom": 106, "magnetic_order": "none"}, "notes_on_the_results": {"notes": ["The parameters are for atoms at rest. Velocities are for the γ ray of 77.3 keV. The splitting has the sign of eQVzz, for the ground level's tabulated quadrupole moment Q of +547 mb (Stone, IAEA, INDC(NDS)-0833, 2021).", "At Au the isomer shift comes out as −2.78 mm/s.", "By Löwdin's projections in the DFT code, Au's d orbitals hold 9.78 electrons, and dxy + dx²−y² − (dxz + dyz)/2 − dz² is 0.00, with z along the axis of Vzz. These counts move charge from anions to cations, so they compare only between sites with like neighbours, and to about 0.03 electron. A positive imbalance makes Vzz more positive, but uneven p orbitals, which aren't counted, often outweigh it.", "The isomer shift is against a source in Pt, from the density at the nucleus by a straight line that is fitted to the measured shifts of 12 sites. It misses those by nearly a fifth of their range, so the shift isn't given as a value.", "The remaining notes are on the crystal's structure and ground state.", "The ground state's bands, in r²SCAN+rVV10, touch or overlap only slightly, and that functional can close a real gap."]}, "run_times": {"this_property": ["r²SCAN+rVV10 single point with electric field gradients (8 atoms, 2,025 k-points): 88 s on 4 vCPUs (Intel Xeon).", "r²SCAN+rVV10 single point with electric field gradients on a coarser k-mesh as a check (8 atoms, 972 k-points): 38 s on 4 vCPUs (Intel Xeon).", "r²SCAN+rVV10 single point (8 atoms, 200 k-points): 11 s on 4 vCPUs (AMD EPYC).", "Together these used 9.1 vCPU-minutes."]}}